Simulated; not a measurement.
{"formula": "LaB6", "space_group": "Pm-3m", "property": "relaxed structure and ground state", "method": {"name": "B3LYP", "program": "dft", "in_general": "The crystal is relaxed with density functional theory in a plane-wave PAW code, using B3LYP, a hybrid functional that was fitted to molecules, with a fifth of exact exchange, with spin. DFT starts from a learned potential's guess (PET-MAD or PET-OMat) where that lies near the starting structure, and from the starting structure too where the guess goes far. A few collinear magnetic orders are tried wherever a moment survives, and the relaxation keeps the starting symmetry unless such an order lowers it. All this is at 0 K, for perfectly ordered crystals, without zero-point energy, spin–orbit coupling, a Hubbard U or long-range dispersion forces. Here r²SCAN relaxes each crystal first and searches its magnetic orders. B3LYP then relaxes it again on a coarser k-mesh, and its energy is corrected to the usual mesh by the change that r²SCAN shows between the two. In HSE06, where we tested it, that leaves an error of about 2 meV per atom in an insulator, and up to 20 in a metal. Where both functionals give a crystal no moments and a gap of over 0.15 eV, and r²SCAN shows that the coarser mesh displaces its structure, that is corrected in the same way."}, "notes": ["B3LYP began from r²SCAN's result, and ran on a coarser k-mesh. Its energy is corrected to the usual mesh by the change that r²SCAN shows between the two, which in a metal leaves it uncertain by 5 to 20 meV per atom."], "values": {"volume_Å3_per_atom": 10.32, "density_g_per_cm3": 4.69, "formation_energy_eV_per_atom": -0.588, "band_gap_eV": 0.0, "magnetic_order": "none"}, "structure": {"cell": {"a": 4.164}, "sites": [["La", "1a", 0, 0, 0], ["B", "6f", 0.2008, 0.5, 0.5]], "relaxed_in": "B3LYP", "starting_structure": "a measured one from the Crystallography Open Database", "before_relaxation": {"space_group": "Pm-3m", "cell": {"a": 4.157}, "sites": [["La", "1a", 0, 0, 0], ["B", "6f", 0.1985, 0.5, 0.5]]}}, "measured": ["Measured at an unlisted temperature: a = 4.157 Å (source paper unknown; COD 2104747). The relaxed volume is 0.5% larger. In the measured cell, the relaxed fractional coordinates put every atom within 0.01 Å of its measured place."], "notes_on_the_results": {"notes": ["Relaxed LaB₆: space group Pm-3m, 7 atoms in the primitive cell, 10.32 Å³ per atom, 4.69 g/cm³", "Neighbours: La has 24 B at 3.06 Å. B has 5 B (1 at 1.67 and 4 at 1.76 Å) and 4 La at 3.06 Å.", "Formation energy: −0.588 eV per atom, from double hcp La (space group P6_3/mmc) and α-rhombohedral B (space group R-3m).", "Magnetism: no moments.", "r²SCAN had relaxed the crystal to 10.23 Å³ per atom.", "Band gap (B3LYP): none, so it is a metal."]}, "run_times": {"this_calculation": ["r²SCAN single point, 6 runs (7 atoms): from 1 s (500 k-points, light settings) to 4 s (128 k-points, spin-polarised) on 4 vCPUs (AMD EPYC), summing to 14 s.", "r²SCAN relaxation (7 atoms, 500 k-points, 5 steps): 7 s on 4 vCPUs (AMD EPYC).", "B3LYP relaxation (7 atoms, 256 k-points, 5 steps): 44 s on 16 vCPUs (Intel Xeon).", "Together these used 13 vCPU-minutes."]}}